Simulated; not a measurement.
{"material": "amorphous Bi₆₃Zr₂₀Ta₁₇ oxide", "family": "optical oxide films and glasses", "design": {"base": "Bi", "second": "Zr", "second_percent": 20, "third": "Ta", "third_percent": 17, "fourth": null, "fourth_percent": 0}, "nominal_atomic_percent": {"Bi": 22.74, "O": 63.9, "Ta": 6.14, "Zr": 7.22}, "method": "One cell of this glass, which learned potentials quenched from the melt and DFT then relaxed. One cell's values scatter about the glass's. Springs kept the hot anions from pairing. So fast a quench leaves more disorder than a real glass has, and the composition may really crystallise or unmix. VASP then calculated the cells in r²SCAN+rVV10 at one k-point, without spin. A cell counts as relaxed if no force is over 0.15 eV/Å. A learned potential proposes how the ions follow a strain or a field, and directions in which it slides are pinned. That can leave one cell's modulus a fifth too high. The moduli are Voigt's averages, an upper bound. Neighbours are counted within 1.32 times the cation's usual distance to its three nearest anions, and their means are over the cations. The mean bond length averages each kind of bond's median. The formation energy is from the elements' crystals and molecules, whose runs had their own cutoff and k-meshes, with no correction. The electrons' responses are plain r²SCAN's. The spectrum is of independent electrons on a finer mesh, with the empty bands raised by HSE06's shift. Tauc's line is fitted where α is 30,000 to 200,000 per cm, and no gap is given where it ends well below the cells' lowest transitions. The index is at 633 nm, from ε∞ in a finite field, with that spectrum's dispersion.", "check_against_measurements": {"summary": "Against measurements on dense films and bulk glasses of oxides and oxynitrides, this method's mean error, and its root-mean-square error in a change, were: density 1% low and 5% (45 cases); Young's modulus 18% low and 21% (29 cases); index 1% high and 3% (34 cases); dielectric constant κ 3% low and 37% (76 cases); Tauc gap 13% low and 23% (31 cases, and 1 with no value). Over amorphous materials of all sorts, they were 1% high and 2% for 50 bond lengths, and 1% high and 13% for 53 coordination numbers. No formation energy or thermal conductivity was compared.", "properties": {"density": {"bar": "met", "least_change_taken_as_resolved": "12%"}, "Young's modulus": {"bar": "missed, with an error in a change of 21% (23% among films), against a bar of 11% and 64% for predicting no change", "least_change_taken_as_resolved": "26%"}, "refractive index": {"bar": "missed, with an error in a change of 4.1% among films, against a bar of 3.5% and 19% for predicting no change", "least_change_taken_as_resolved": "7%"}, "dielectric constant κ": {"bar": "missed, with an error in a change of 37% (45% among films), against a bar of 15% and 90% for predicting no change", "least_change_taken_as_resolved": "57%"}, "Tauc gap": {"bar": "missed, with an error in a change of 23%, against a bar of 9% and 39% for predicting no change", "least_change_taken_as_resolved": "26%"}, "mean bond length": {"bar": "missed, with an error in a change of 2.7% among films, against a bar of 2% and 22% for predicting no change", "least_change_taken_as_resolved": "4%"}, "mean coordination number": {"bar": "missed, with an error in a change of 13% (15% among films), against a bar of 10% and 69% for predicting no change", "least_change_taken_as_resolved": "17%"}}}, "atoms_in_the_cell": {"Bi": 22, "O": 62, "Ta": 6, "Zr": 7}, "density_g_per_cm3": 8.209, "youngs_modulus_gpa": 77.109, "mean_coordination": 5.857, "mean_bond_length_angstrom": 2.239, "formation_energy_ev_per_atom": -2.217, "bulk_modulus_gpa": 60.64, "shear_modulus_gpa": 29.932, "hse06_gap_between_levels_at_gamma_ev": 3.568, "failures": ["It gave no response to a field. Its Born charges missed their sum rule by over 0.1 e an atom, as a stalled run's can, and it is left out."], "structure_from_the_learned_potential": {"cubic_cell_side_angstrom": 11.528, "positions_angstrom": {"Bi": [[6.445, 11.221, 4.951], [3.683, 5.15, 2.029], [8.834, 5.54, 3.577], [0.041, 0.001, 5.615], [3.091, 0.369, 3.248], [7.211, 11.37, 11.525], [8.341, 7.772, 10.662], [5.498, 1.405, 8.246], [3.9, 1.641, 11.355], [11.144, 5.172, 7.886], [5.281, 3.279, 5.248], [8.516, 9.198, 2.612], [0.684, 6.384, 4.316], [7.412, 5.158, 8.327], [6.537, 9.265, 7.894], [8.971, 1.467, 3.247], [1.293, 1.228, 8.52], [0.825, 8.768, 8.796], [8.681, 2.473, 6.591], [11.042, 11.077, 11.426], [3.369, 5.856, 7.157], [1.931, 4.626, 10.511]], "O": [[10.067, 6.644, 10.654], [2.141, 4.877, 3.953], [10.518, 9.974, 9.551], [8.121, 7.653, 8.529], [8.315, 3.424, 11.528], [4.785, 10.905, 8.17], [3.278, 9.583, 1.827], [5.109, 7.611, 1.01], [2.603, 10.76, 4.946], [7.24, 7.848, 6.08], [1.354, 1.533, 6.354], [6.723, 9.731, 1.277], [1.369, 6.399, 0.036], [7.11, 1.372, 1.78], [10.035, 1.475, 5.131], [4.739, 8.891, 5.9], [9.622, 7.839, 4.774], [1.561, 5.764, 8.697], [6.845, 6.255, 3.691], [4.413, 7.726, 3.53], [6.579, 8.965, 3.665], [6.895, 6.212, 10.654], [3.469, 1.946, 9.304], [7.716, 10.406, 9.447], [0.837, 2.166, 3.592], [0.32, 9.114, 0.482], [5.143, 5.911, 5.805], [1.124, 9.994, 7.016], [8.996, 3.732, 8.871], [3.054, 8.682, 7.986], [5.296, 3.818, 2.016], [7.38, 1.766, 4.717], [10.75, 0.495, 7.556], [9.19, 10.663, 0.854], [5.52, 8.599, 9.617], [2.271, 3.625, 1.306], [3.511, 2.209, 4.195], [3.456, 3.753, 6.455], [3.203, 8.202, 10.752], [9.578, 0.91, 10.001], [5.796, 2.431, 11.175], [2.116, 7.796, 5.316], [7.943, 0.738, 7.522], [9.215, 6.734, 1.854], [11.26, 4.326, 0.001], [0.535, 4.492, 6.098], [4.709, 11.231, 11.04], [0.198, 2.925, 9.226], [8.354, 10.994, 3.767], [10.934, 1.887, 0.751], [10.988, 7.378, 7.306], [0.933, 7.209, 2.363], [5.12, 1.324, 6.188], [3.903, 5.275, 11.393], [8.89, 5.768, 6.74], [6.637, 3.45, 7.071], [4.707, 5.817, 8.76], [11.028, 4.825, 2.582], [1.899, 10.572, 9.786], [5.052, 11.085, 3.295], [9.193, 9.684, 7.125], [8.033, 3.747, 2.665]], "Ta": [[9.294, 11.083, 8.483], [9.22, 7.714, 6.574], [5.848, 7.349, 4.844], [2.863, 9.247, 6.127], [6.888, 3.13, 1.198], [5.06, 8.984, 2.247]], "Zr": [[4.958, 6.796, 10.536], [3.804, 9.91, 9.712], [10.979, 6.177, 0.88], [1.967, 8.243, 0.885], [9.999, 2.899, 10.516], [1.855, 3.181, 5.133], [0.417, 3.176, 1.909]]}}, "structure_relaxed_by_dft": {"cubic_cell_side_angstrom": 11.395, "positions_angstrom": {"Bi": [[6.348, 11.265, 4.855], [3.666, 4.858, 1.929], [8.654, 5.627, 3.316], [11.353, 11.316, 5.6], [2.88, 0.492, 3.207], [7.106, 11.106, 11.344], [8.368, 7.849, 10.525], [5.555, 1.444, 8.224], [4.07, 1.644, 0.008], [10.888, 5.165, 7.89], [5.182, 3.295, 5.227], [8.369, 9.05, 2.677], [0.547, 6.362, 4.252], [7.205, 5.199, 8.605], [6.295, 9.157, 7.754], [8.974, 1.56, 3.302], [1.658, 1.041, 8.382], [0.857, 8.315, 8.872], [8.564, 2.747, 6.572], [10.955, 10.633, 11.299], [3.398, 5.85, 7.147], [1.959, 4.455, 10.364]], "O": [[10.028, 6.565, 10.289], [1.83, 4.711, 3.601], [10.218, 9.656, 9.53], [7.862, 7.479, 8.406], [8.296, 3.599, 11.047], [4.564, 10.781, 8.087], [3.071, 9.748, 1.786], [4.459, 7.627, 1.064], [2.65, 10.51, 4.805], [7.153, 7.675, 5.902], [1.36, 1.427, 6.044], [6.562, 9.354, 1.24], [1.724, 5.998, 0.631], [7.462, 1.354, 1.544], [9.899, 1.527, 5.318], [4.686, 8.683, 5.998], [9.587, 7.705, 4.735], [1.476, 6.025, 8.833], [6.612, 6.375, 3.381], [4.16, 7.889, 3.527], [6.322, 9.071, 3.717], [6.809, 6.298, 10.762], [3.583, 2.033, 9.356], [7.528, 10.333, 9.258], [0.699, 2.161, 3.497], [0.363, 8.429, 0.115], [4.904, 5.847, 5.561], [1.154, 9.824, 6.937], [9.34, 3.321, 8.535], [3.011, 8.523, 7.964], [5.243, 3.38, 1.612], [7.162, 1.851, 4.492], [10.808, 0.369, 7.642], [9.101, 10.157, 0.875], [5.422, 8.578, 9.617], [2.321, 3.321, 1.133], [3.46, 2.381, 4.054], [3.301, 3.767, 6.393], [2.927, 8.069, 10.493], [9.509, 0.718, 10.066], [6.05, 2.102, 10.802], [2.106, 7.484, 5.429], [7.972, 0.865, 7.47], [9.102, 6.869, 1.576], [11.25, 4.388, 11.262], [0.467, 4.489, 6.071], [4.735, 10.969, 11.05], [0.549, 2.489, 9.491], [8.341, 10.947, 3.74], [10.721, 1.983, 0.897], [10.838, 7.333, 7.302], [0.766, 7.512, 2.459], [5.013, 1.353, 6.136], [4.061, 5.056, 11.164], [8.859, 5.656, 6.798], [6.366, 3.489, 7.269], [5.05, 5.898, 8.597], [10.78, 5.001, 2.425], [1.831, 10.698, 9.849], [4.94, 11.133, 3.093], [9.048, 9.561, 7.046], [7.965, 3.823, 2.427]], "Ta": [[9.201, 10.998, 8.393], [9.063, 7.623, 6.521], [5.665, 7.349, 4.713], [2.75, 9.091, 6.09], [7.016, 3.058, 0.937], [4.878, 9.148, 2.274]], "Zr": [[4.884, 6.809, 10.556], [3.696, 9.833, 9.665], [10.956, 6.356, 0.723], [2.166, 8.042, 1.034], [10.084, 2.723, 10.42], [1.717, 3.179, 5.081], [0.431, 3.322, 1.903]]}}, "run_times": ["melt and quench on the learned potential PET-MAD-S 1.6 (with VASP's single points, to correct its pressure), 6 runs (97 atoms): 6,474 to 9,717 s each on 4 vCPUs (AMD EPYC).", "r²SCAN+rVV10 relaxation in VASP, 6 runs (97 atoms): 416 to 3,097 s each on 16 vCPUs (AMD EPYC, Intel Xeon).", "r²SCAN response to a field in VASP, 3 runs (97 atoms): 1,937 to 8,242 s each on 16 vCPUs (AMD EPYC).", "r²SCAN response to a field in VASP (again, by damped steps, as the Born charges had missed their sum rule), 2 runs (97 atoms): 3,570 to 5,684 s each on 16 vCPUs (AMD EPYC).", "r²SCAN+rVV10 elastic constants in VASP, 6 runs (97 atoms): 880 to 1,597 s each on 16 vCPUs (AMD EPYC).", "HSE06 levels in VASP, 4 runs (97 atoms): 294 to 381 s each on 16 vCPUs (AMD EPYC).", "r²SCAN optical spectrum in VASP, 4 runs (97 atoms): 549 to 1,015 s each on 16 vCPUs (AMD EPYC).", "r²SCAN response to a field in VASP (again, by damped steps, as the Born charges had missed their sum rule), with no result: 6,124 s on 16 vCPUs (AMD EPYC).", "r²SCAN response to a field in VASP, with no result: 9,986 s on 16 vCPUs (AMD EPYC)."]}